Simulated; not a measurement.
{"formula": "Pr3NbO4Cl6", "space_group": "P6_3/m", "property": "orbital make-up of the electronic states", "method": {"name": "r²SCAN, with Löwdin's projections of the states", "program": "our DFT code", "known_error": "In our tests on 61 crystals, our DFT code and VASP agreed within 0.05 eV on a centre and 1 point on a share nine times in ten, but another choice of orbitals often changes a share by 10 to 60% of itself, and typically moves a centre by 0.1 eV, or by 0.3 for an early metal's d and 0.7 for a metal's p."}, "notes": ["Our DFT code projects the states on free atoms' orbitals, made orthogonal by Löwdin's method, and our own script averages over energy, so counts and shares are approximate.", "A shell's centre is the mean energy of the middle 80% of its filled states, over all its element's atoms, and its marks are the means around their 10% and 90% points. Its count includes its share of the bonds, so a formally empty shell has one too.", "What a shell has below the lowest energy that is counted, as in the 2s bands of N, O and F, is left out, so its count can be short.", "Energies are from the valence-band top, and states are counted down to −12 eV. A shell may have gaps between its marks, so its centre is a mean and needn't be a level. Weight in a distant band can pull a mark far out, and the centre too.", "The shares of the highest filled and the lowest empty state are means over any states that are degenerate with them. Those within 0.3 eV can differ, since a flatter band nearby can outweigh that state.", "The rest of the states lies in shells that aren't named, such as most elements' outer s, or in no orbital, as between the atoms. Most metals' empty p shells aren't projected on, so their neighbours' counts and shares take in part of that weight.", "The d shell of Pr is wide enough to take in part of the neighbours' states, so its weight in the filled states can be too high.", "The remaining notes are on the crystal's structure and ground state.", "Pr is calculated as trivalent, with its 4f electrons held in the core, so their moment and levels are left out. Its PAW file is pslibrary's, regenerated with an added f projector that was set by agreement with VASP.", "Pr's filled 4f level can really lie above the anions' bands, and narrow the gap greatly.", "The gap in r²SCAN is usually too narrow, unless a real 4f level lies inside it."], "values": {"filled_shells": {"Pr 5d": {"electrons_per_atom": 1.2, "centre_eV": -2.26, "lower_mark_eV": -3.7, "upper_mark_eV": -0.7}, "Nb 4d": {"electrons_per_atom": 2.5, "centre_eV": -3.53, "lower_mark_eV": -4.3, "upper_mark_eV": -2.0}, "O 2p": {"electrons_per_atom": 4.8, "centre_eV": -2.1, "lower_mark_eV": -3.9, "upper_mark_eV": -0.5}, "Cl 3p": {"electrons_per_atom": 5.4, "centre_eV": -1.44, "lower_mark_eV": -2.8, "upper_mark_eV": -0.3}}, "shares_within_0.3_eV_of_the_valence_band_top_percent": {"Cl 3p": 86, "O 2p": 10, "Pr 5d": 2, "the rest": 1}, "shares_within_0.3_eV_of_the_conduction_band_bottom_percent": {"Nb 4d": 78, "O 2p": 11, "Pr 5d": 9, "Cl 3p": 1, "the rest": 1}, "shares_of_the_highest_filled_state_percent": {"Cl 3p": 85, "O 2p": 11, "Pr 5d": 2, "the rest": 2}, "shares_of_the_lowest_empty_state_percent": {"Nb 4d": 78, "Pr 5d": 12, "O 2p": 9, "the rest": 1}}, "structure": {"cell": {"a": 12.829, "c": 3.978}, "sites": [["Pr", "6h", 0.3966, 0.115, 0.25], ["Nb", "2c", "1/3", "2/3", 0.25], ["O", "2d", "2/3", "1/3", 0.25], ["O", "6h", 0.2012, 0.6925, 0.25], ["Cl", "6h", 0.1018, 0.2479, 0.25], ["Cl", "6h", 0.4445, 0.3734, 0.25]], "relaxed_in": "r²SCAN", "starting_structure": "a calculated one from the Materials Project"}, "ground_state": {"method": "r²SCAN", "program": "our DFT code", "energy_above_hull_meV_per_atom": 9, "magnetic_order_without_4f_moments": "none"}, "run_times": {"this_property": ["Our DFT code, r²SCAN single point with density of states (28 atoms, 63 k-points, 350-point k-mesh for the density of states): 37 s on 16 vCPUs (AMD EPYC)."]}}